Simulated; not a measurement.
{"material": "amorphous Si₇₃N₂₇ at 2.443 g/cm³", "nominal_atomic_percent": {"N": 27.0, "Si": 73.0}, "how_its_cells_were_made": "Learned potentials (NEPs) cooled 6 melts of about 100 atoms (starting temperature 3000 to 3400 K) at 5.4 to 21 K/ps, at the stated density. Of several coolings of each, the amorphous one of lowest energy was annealed by the learned potential PET-MAD. The amorphous ones were 6 from NEP89. VASP, in r²SCAN+rVV10 without spin, then relaxed each glass's atoms at 0 K. Springs hindered gas molecules from forming while it was hot. The density is an input. So fast a quench leaves far more dangling bonds than a real film has, and the composition may really crystallise or unmix.", "cell": "Number 1 of 6. One cell's values scatter about the glass's.", "atoms_in_the_cell": {"N": 26, "Si": 71}, "structure": {"method": "A learned potential's quench, last relaxed in r²SCAN+rVV10 by our DFT code.", "cubic_cell_side_angstrom": 11.703, "positions_angstrom": {"N": [[10.97, 9.65, 4.0], [11.6, 9.53, 1.26], [9.01, 10.29, 2.06], [5.82, 4.78, 1.81], [10.2, 3.04, 3.01], [8.81, 1.5, 10.96], [7.01, 11.15, 0.31], [0.54, 11.69, 5.78], [7.56, 6.09, 3.75], [8.28, 8.67, 11.45], [6.31, 2.33, 0.3], [10.86, 3.18, 0.3], [10.11, 0.47, 3.94], [10.71, 0.53, 1.22], [10.18, 6.1, 11.64], [7.41, 3.36, 3.61], [6.51, 4.98, 10.7], [10.75, 8.59, 10.36], [7.77, 5.25, 7.83], [8.42, 6.95, 9.67], [6.89, 8.51, 2.05], [8.36, 4.07, 1.03], [9.61, 7.68, 2.66], [0.96, 11.52, 2.95], [9.01, 4.15, 10.05], [8.25, 1.35, 1.95]], "Si": [[8.57, 3.0, 2.38], [0.07, 1.67, 6.18], [4.49, 8.22, 7.64], [5.1, 4.52, 5.65], [4.81, 1.5, 0.65], [7.5, 8.47, 9.86], [6.6, 11.2, 5.29], [11.54, 11.25, 4.25], [3.27, 10.12, 4.94], [0.83, 3.47, 8.71], [10.61, 9.87, 9.14], [2.86, 3.06, 9.69], [8.98, 5.53, 4.85], [9.44, 0.23, 2.37], [6.99, 3.96, 6.92], [4.45, 0.57, 4.99], [7.95, 7.46, 2.85], [0.98, 5.67, 9.54], [4.45, 1.88, 8.54], [8.38, 8.5, 6.43], [1.6, 10.42, 6.53], [10.81, 1.93, 8.33], [8.74, 2.49, 9.52], [1.74, 0.17, 11.23], [4.46, 8.18, 4.37], [10.53, 8.55, 5.27], [10.69, 6.68, 3.78], [7.78, 9.73, 0.99], [3.9, 2.49, 6.29], [8.4, 9.98, 8.27], [4.3, 9.19, 0.06], [1.53, 5.7, 6.04], [2.73, 5.24, 2.64], [10.19, 2.1, 4.51], [11.56, 0.31, 9.82], [5.34, 11.18, 11.35], [4.57, 5.95, 1.34], [2.64, 11.22, 3.06], [0.36, 8.65, 11.52], [3.07, 9.99, 8.38], [10.34, 9.25, 2.44], [6.09, 8.95, 5.9], [6.39, 4.75, 3.48], [11.51, 3.4, 1.94], [6.82, 11.62, 7.61], [1.69, 3.37, 6.48], [7.85, 5.33, 9.56], [5.11, 8.15, 2.07], [2.72, 2.26, 0.12], [9.66, 4.41, 11.62], [5.26, 8.07, 9.9], [8.98, 6.34, 7.06], [9.49, 7.51, 10.9], [6.77, 2.17, 8.34], [3.97, 1.4, 2.83], [0.5, 5.62, 2.2], [10.46, 1.49, 11.53], [11.58, 6.56, 7.6], [3.71, 6.01, 7.0], [5.0, 5.93, 10.71], [3.32, 5.28, 9.24], [2.17, 2.91, 2.34], [2.31, 9.7, 10.65], [0.39, 11.24, 1.32], [0.24, 6.33, 0.03], [8.31, 3.31, 5.14], [2.4, 6.94, 4.19], [0.01, 8.87, 7.24], [6.72, 4.05, 0.48], [4.9, 11.35, 8.99], [7.58, 1.12, 0.4]]}}, "density": {"method": "It's an input.", "g_per_cm3": 2.44}, "pressure": {"method": "The static pressure at that density, in r²SCAN+rVV10 by our DFT code.", "known_error": "It was within 1.5 GPa of VASP's in 19 films. It depends on the quench, and isn't a prediction of a deposited film's stress.", "gpa": -0.5}, "thermal_conductivity": {"method": "Calculated by the harmonic theory of Allen and Feldman, in r²SCAN+rVV10 without spin, by our plane-wave PAW DFT code. That relaxed the cell's atoms again at its volume, to 0.003 eV/Å, and found its force constants by perturbation theory, at 500 eV and the k-point (¼, ¼, ¼). They were interpolated to 4×4×4 wavevectors, with the long-ranged forces of the Born charges. A mode's diffusivity sums its couplings to the others by the heat flux, and we gave that sum's delta function a Gaussian's standard deviation of 1.4 meV, which is four spacings of the lower half of the modes. The modes have Bose–Einstein statistics, and the structure is frozen at every temperature. Anharmonicity, the long free paths of sound waves, any electrons' heat and a film's interfaces are left out.", "known_error": "It failed its check, and can read far too low. For 17 films of silicon nitride, silicon and carbon at room temperature, it gave a median 0.7 of the measured value, and 0.4 to 1.0 for eight in ten. It told them apart no better than one constant does. Hydrogenated silicon came out at a third of the measured value, and a bulk diamond-like carbon at under a tenth. Three carbon films read 0.8 to 1.5 at room temperature, and 0.4 to 0.9 at 100 K.", "cautions": ["Some of these results are doubtful; see the notes after them."], "at_300_k_w_per_m_k": 0.762, "along_x_y_and_z_at_300_k_w_per_m_k": [0.678, 0.859, 0.749], "by_temperature_w_per_m_k": {"100 K": 0.396, "150 K": 0.555, "200 K": 0.655, "250 K": 0.719, "300 K": 0.762, "400 K": 0.812, "500 K": 0.84, "600 K": 0.856}, "notes_on_the_results": {"cautions": ["In this cell, halving or doubling the Gaussian changes the value at 100 K by 16%."]}}, "dielectric_response": {"method": "Perturbation theory in r²SCAN+rVV10 by our DFT code, on a shifted 2×2×2 mesh, with the ions' part from the harmonic modes at Γ. One soft mode can dominate that part in a cell.", "known_error": "These weren't checked against measurements, and defect levels in a quenched cell's gap can inflate them. In 16 cells the electronic constant was a median 7% above that of a method in VASP, and the static one 11%.", "electronic_dielectric_constant": 11.6, "static_dielectric_constant": 14.2, "mean_born_charges_e": {"N": -3.16, "Si": 1.16}}, "run_times": ["r²SCAN+rVV10 relaxation, perturbation theory with a field and Allen–Feldman sums in our DFT code (97 atoms): 500 s on 16 vCPUs (AMD EPYC)."]}